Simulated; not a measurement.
{"formula": "BaF2", "space_group": "Fm-3m", "property": "surface energy and band edges", "of": {"face": "(1 1 0)", "termination": "half a plane of BaF2, with BaF2 at 2.19 Å beneath it as cut"}, "method": {"name": "r²SCAN on a slab, with HSE06 for the band edges that are marked so", "program": "dft", "known_error": "In our tests on ten faces, ionisation energies were on average 0.4 eV off in HSE06 and 0.8 in r²SCAN, and up to 1.1 and 1.7 too low (MgO), and seven faces' affinities 0.3 and 0.4 eV off on average, and up to 0.9 and 1.2; the surface energy is untested."}, "notes": ["The band edges are the crystal's own, and leave out the face's states in the gap.", "The cut leaves half of one plane on each side, and a face that ends in a whole plane can have very different values.", "The cut breaks 14.7 Ba–F (2.68 Å) bonds per nm², for the two new faces together.", "The slab is bare and stoichiometric. A learned potential (PET-OMat) chose its cut and starting positions, from which r²SCAN relaxed it, with its middle held. A reconstruction may have been missed.", "The remaining notes are on the crystal's structure and ground state.", "The gap of a halide in r²SCAN is typically 25 to 35% too narrow, by our tests."], "caution": "Some of these results are doubtful; see the notes after them.", "values": {"surface_energy_J_per_m2": 0.46, "ionisation_energy_eV": 7.28, "electron_affinity_eV": -0.13, "ionisation_energy_hse06_eV": 8.29, "electron_affinity_hse06_eV": -0.47, "filled_surface_states_above_valence_top_eV": 0.24, "tensile_surface_stress_averaged_over_directions_N_per_m": 0.3, "outer_atoms_move_out_from_slab_middle_A": {"Ba": -0.17, "F": -0.09}}, "measured": ["Measured on BaF2 (Fm-3m): surface energy 0.28 J/m² (single crystal, solid-vapour).", "Measured on BaF2 (Fm-3m): surface energy 0.28 J/m² (experimental)."], "structure": {"cell": {"a": 6.194}, "sites": [["Ba", "4a", 0, 0, 0], ["F", "8c", 0.25, 0.25, 0.25]], "relaxed_in": "r²SCAN", "starting_structure": "a measured one from the Crystallography Open Database", "slab": {"atoms": 60, "thickness_A": 21.9, "surface_cell": {"a": 4.38, "b": 12.39, "gamma": 90.0}}}, "ground_state": {"method": "r²SCAN", "program": "dft", "energy_above_hull_meV_per_atom": 0, "magnetic_order": "none"}, "notes_on_the_results": {"notes": ["The slab's lowest empty level lies 0.5 eV below the crystal's conduction band. It isn't counted as a state of the face, since it is bound by under 0.7 eV, if at all, and so probably spreads into the vacuum.", "The gap is wider than any in our tests, so the band edges may be off by more than in those.", "Another cut of this face gives 0.5 J/m²."]}, "run_times": {"this_property": ["The learned potential PET-OMat, first guess at the structure, which DFT may not use (3 atoms): 16 s on 4 vCPUs (AMD EPYC).", "The learned potential PET-OMat, screening and relaxations of candidate slabs, 3 runs (at most 128 atoms): from 30 s (1 face) to 53 s (7 faces) on 16 vCPUs (AMD EPYC), summing to 2.0 min.", "r²SCAN relaxation in a fixed cell, 2 runs (16 k-points, cell with vacuum): 11 s (12 atoms, 4 steps) and 12 s (18 atoms, 2 steps) on 4 vCPUs (AMD EPYC).", "r²SCAN relaxation in a fixed cell, 6 runs (cell with vacuum): from 10 s (21 atoms, 12 k-points, 5 steps) to 37 s (60 atoms, 8 k-points, 4 steps) on 16 vCPUs (AMD EPYC), summing to 2.1 min.", "r²SCAN single point, 12 runs: from 5 s (3 atoms, 175 k-points) to 30 s (30 atoms, 20 k-points, cell with vacuum) on 4 vCPUs (AMD EPYC), summing to 2.7 min.", "r²SCAN single point, 4 runs (cell with vacuum): from 16 s (42 atoms, 10 k-points) to 40 s (60 atoms, 10 k-points) on 16 vCPUs (AMD EPYC), summing to 91 s.", "r²SCAN single point with band energies, 2 runs: 4 s (3 atoms, 5×5×5 k-mesh, bands at 1 k-point) and 18 s (18 atoms, 25 k-points, bands at 16 k-points, cell with vacuum) on 4 vCPUs (AMD EPYC).", "r²SCAN single point with band energies, 3 runs (cell with vacuum): from 23 s (30 atoms, 20 k-points, bands at 26 k-points) to 50 s (60 atoms, 10 k-points, bands at 21 k-points) on 16 vCPUs (AMD EPYC), summing to 1.8 min.", "HSE06 single point with band energies (3 atoms, 5×5×5 k-mesh, bands at 2 k-points): 7 s on 16 vCPUs (AMD EPYC).", "HSE06 single point, 4 runs (cell with vacuum): from 20 s (12 atoms, 9 k-points) to 8.2 min (42 atoms, 3 k-points) on 16 vCPUs (AMD EPYC), summing to 17 min.", "Together these used 6.7 vCPU-hours.", "These runs were for 4 cuts of its faces together."]}}